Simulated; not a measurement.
{"formula": "SnSbS2Cl", "space_group": "P2_1/m", "property": "spin–orbit splittings at the band edges", "method": {"name": "r²SCAN with spin–orbit coupling", "program": "dft", "known_error": "In our tests on 11 semiconductors with no atom heavier than tellurium, r²SCAN's split-off energies were typically 5% under the measured ones (in Carrier and Wei, arXiv:cond-mat/0403409), while its gaps are usually too narrow, and its spin splittings have had only one test against measurement (Sakano et al., arXiv:1205.3005)."}, "notes": ["The bands, and so the gap, were made self-consistent with spin–orbit coupling, with no atom moved.", "The crystal has an inversion, which with time reversal keeps every level twofold, so no band's spins are split.", "Coordinates of k are in the reciprocal axes of the conventional cell.", "The remaining notes are on the crystal's structure and ground state.", "The gap in r²SCAN+rVV10 is typically 20 to 30% too narrow, by our tests."], "values": {"r²SCAN_gap_without_the_coupling_eV": 1.26, "r²SCAN_gap_with_the_coupling_eV": 1.21, "valence_top_at": "near k = (0.44, 0.42, −0.38)", "conduction_bottom_at": "near k = (0.5, 0.34, 0)", "valence_spin_splitting_meV": 0, "valence_spin_splitting_coefficient_α_eV_Å": 0, "conduction_spin_splitting_meV": 0, "conduction_spin_splitting_coefficient_α_eV_Å": 0}, "structure": {"cell": {"a": 5.72, "b": 5.486, "c": 9.175, "beta": 109.6}, "sites": [["Sn", "2e", 0.186, 0.25, 0.3846], ["Sb", "2e", 0.1926, 0.25, 0.9225], ["S", "2e", 0.9049, 0.25, 0.0769], ["S", "2e", 0.8808, 0.25, 0.6746], ["Cl", "2e", 0.5688, 0.25, 0.2949]], "relaxed_in": "r²SCAN+rVV10", "starting_structure": "a calculated one from the Alexandria database"}, "ground_state": {"method": "r²SCAN+rVV10", "program": "dft", "energy_above_hull_meV_per_atom": 57, "magnetic_order": "none"}, "notes_on_the_results": {"notes": ["Without the coupling, neither edge is a threefold level that lies clear of the other bands, so no split-off energy is given."]}, "run_times": {"this_property": ["r²SCAN single point, 2 runs (10 atoms): 9 s (36 k-points) and 18 s (144 k-points) on 4 vCPUs (Intel Xeon).", "r²SCAN single point with band energies, 3 runs (10 atoms, 36 k-points): from 21 s (bands at 52 k-points) to 24 s (bands at 75 k-points) on 4 vCPUs (Intel Xeon), summing to 67 s.", "r²SCAN+SOC single point with band energies (10 atoms, 36 k-points, with a search for the band edges over many further k-points): 15 s on 16 vCPUs (Intel Xeon).", "Together these used 10 vCPU-minutes."]}}